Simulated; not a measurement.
{"formula": "SrZrO2S", "space_group": "P4mm", "property": "elastic stiffness", "method": {"name": "r²SCAN, from the stresses under strains of about 1% with the atoms relaxed, at 0 K", "program": "dft", "known_error": "In our tests of r²SCAN on semiconductors and insulators without moments, the bulk modulus was typically 6% from the measured one (167 crystals), and the shear modulus 4%, mostly too high (57)."}, "notes": ["The constants are the independent ones, in Voigt's notation, with x along a and y in the plane of a and b.", "The first three moduli are a polycrystal's, as Hill's means of Reuss's and Voigt's bounds, and they give the sound speeds and the Debye temperature. The hydrostatic bulk modulus is a single crystal's, in the limit of zero pressure. The minimum conductivity is Cahill's estimate of what vibrations alone would carry in the same solid fully disordered, at high temperature, and isn't the crystal's.", "An elastically stable crystal can still have unstable vibrations.", "The remaining notes are on the crystal's structure and ground state.", "The gap in r²SCAN is typically 20 to 30% too narrow, by our tests."], "values": {"bulk_modulus_GPa": 94.8, "shear_modulus_GPa": 42.3, "young_modulus_GPa": 110, "poisson_ratio": 0.31, "elastically_stable": true, "elastic_constants_GPa": {"C11": 199, "C12": 67.4, "C13": 72.4, "C33": 93.2, "C44": 31.7, "C66": 79.3}, "density_g_per_cm3": 4.36, "hydrostatic_bulk_modulus_GPa": 87.9, "bulk_modulus_bounds_GPa": [87.9, 102], "shear_modulus_bounds_GPa": [37.5, 47.2], "universal_anisotropy_index": 1.5, "bulk_over_shear_modulus": 2.24, "young_moduli_along_x_y_z_GPa": [142, 142, 53.9], "linear_compressibilities_along_x_y_z_per_TPa": [1.45, 1.45, 8.48], "longitudinal_sound_speed_km_per_s": 5.89, "transverse_sound_speed_km_per_s": 3.12, "mean_sound_speed_km_per_s": 3.48, "debye_temperature_K": 392, "minimum_lattice_thermal_conductivity_W_per_m_K": 0.96}, "structure": {"cell": {"a": 3.989, "c": 5.814}, "sites": [["Sr", "1a", 0, 0, 0], ["Zr", "1b", 0.5, 0.5, 0.3731], ["O", "2c", 0.5, 0, 0.2762], ["S", "1b", 0.5, 0.5, 0.796]], "relaxed_in": "r²SCAN", "starting_structure": "a calculated one from the Alexandria database"}, "ground_state": {"method": "r²SCAN", "program": "dft", "energy_above_hull_meV_per_atom": 103, "magnetic_order": "none"}, "run_times": {"this_property": ["r²SCAN relaxation in a fixed cell for the elastic constants, 5 runs (5 atoms, 192 k-points): from 7 s (1 step) to 18 s (4 steps) on 4 vCPUs, summing to 67 s."]}}